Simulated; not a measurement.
{"formula": "La2NiSi2", "space_group": "C2/m", "property": "relaxed structure and formation energy", "method": {"name": "r²SCAN", "program": "dft", "known_error": "On alloys and other crystals with few anions or none in our tests, it missed measured formation enthalpies by 0.05 eV per atom and volumes by 1.5% on average. Its competing phases and elements may have used any of our builds. Put on one zero, their energies agreed within 0.13 meV per atom in nine of ten, but about one magnetic run in fifty ended in another state."}, "notes": ["A learned potential took the relaxation's first steps, and DFT finished it. No distortion of lower symmetry was looked for, except any that an order of spins or orbitals brings, so the crystal may be unstable against one.", "The hull is built from a list of measured and predicted phases of these elements, in the same method. Most of those were relaxed by a learned potential and then loosely by DFT, which in a few left the potential's cell as it was.", "In our tests the cohesive energies of 22 transition metals missed by 0.4 eV per atom on average, and a compound carries its elements' errors in proportion.", "The states at the Fermi level are averaged over about 0.1 eV.", "A label such as La1 counts that element's sites, in the structure's order.", "The formation energy is relative to double hcp La, ferromagnetic fcc Ni and diamond Si.", "Our list of phases has no other structure of this formula, so none was compared."], "structure": {"cell": {"a": 11.128, "b": 4.208, "c": 10.84, "beta": 117.8}, "sites": [["La", "4i", 0.1127, 0, 0.4039], ["La", "4i", 0.2881, 0, 0.8577], ["Ni", "4i", 0.4574, 0, 0.1933], ["Si", "4i", 0.0352, 0, 0.9092], ["Si", "4i", 0.4027, 0, 0.3829]], "relaxed_in": "r²SCAN", "before_relaxation": {"source": "a calculated one from the Alexandria database", "space_group": "C2/m", "cell": {"a": 11.111, "b": 4.209, "c": 10.847, "beta": 117.98}, "sites": [["La", "4i", 0.1133, 0, 0.4049], ["La", "4i", 0.2876, 0, 0.8571], ["Ni", "4i", 0.4556, 0, 0.1923], ["Si", "4i", 0.0352, 0, 0.9096], ["Si", "4i", 0.4014, 0, 0.3829]]}}, "values": {"formation_energy_eV_per_atom": -0.763, "energy_above_hull_meV_per_atom": 25, "cohesive_energy_eV_per_atom": 5.13, "band_gap_eV": 0.0, "states_at_fermi_level_per_eV_per_atom": 0.44, "unenhanced_sommerfeld_coefficient_mJ_per_K2_per_mol_of_atoms": 1.03, "density_g_per_cm3": 5.81, "volume_Å3_per_atom": 22.45, "magnetic_order": "none", "dimensions_of_bonding": 3, "is_polar": false, "nearest_neighbours_Å": {"Ni–Si": 2.4, "La–Ni": 2.99, "La–Si": 3.0}, "neighbours": {"La1": "2 Ni at 2.99 Å, 6 Si at 3.00 to 3.34 Å and 6 La (2 at 3.49 and 4 at 3.94 to 4.08 Å)", "La2": "7 Si at 3.11 to 3.30 Å, 4 Ni (1 at 3.13, 1 at 3.22 and 2 at 3.28 Å) and 8 La at 4.02 to 4.26 Å", "Ni": "3 Si at 2.40 Å and 6 La at 2.99 to 3.28 Å", "Si1": "2 Ni at 2.40 Å, 1 Si at 2.43 Å and 6 La at 3.00 to 3.30 Å", "Si2": "1 Ni at 2.40 Å, 1 Si at 2.45 Å (Ni–Si–Si 116°) and 7 La at 3.07 to 3.34 Å"}, "lowest_mixture_of_other_formulas": [{"formula": "LaNiSi", "space_group": "P2_13", "share_of_atoms": 0.48, "formation_energy_eV_per_atom": -0.76, "structure_is_from": "Alexandria"}, {"formula": "La4Si3", "space_group": "I-43d", "share_of_atoms": 0.28, "formation_energy_eV_per_atom": -0.762, "structure_is_by_analogy": true}, {"formula": "La2NiSi3", "space_group": "P6/mmm", "share_of_atoms": 0.24, "formation_energy_eV_per_atom": -0.876, "structure_is_by_analogy": true}], "energy_above_that_mixture_meV_per_atom": 25}, "notes_on_the_results": {"notes": ["The relaxed crystal is itself among the listed phases, one from Alexandria.", "No lower state came from starting with parallel or opposed spins."]}, "run_times": {"relaxation_and_ground_state": ["The learned potential PET-OMat, first guess at the structure, which DFT may not use (10 atoms): 8 s on 4 vCPUs (AMD EPYC).", "r²SCAN single point, 3 runs (10 atoms): from 15 s (162 k-points, light settings) to 36 s (48 k-points, spin-polarised) on 4 vCPUs (AMD EPYC), summing to 68 s.", "r²SCAN single point, 9 runs: from 11 s (10 atoms, 180 k-points, spin-polarised, light settings) to 20 s (20 atoms, 90 k-points, spin-polarised, light settings) on 16 vCPUs (AMD EPYC), summing to 2.3 min.", "r²SCAN relaxation (10 atoms, 200 k-points, 6 steps): 14 s on 16 vCPUs (AMD EPYC).", "r²SCAN single point with band energies (10 atoms, 240 k-points, bands at 283 k-points): 20 s on 16 vCPUs (AMD EPYC).", "Together these used 50 vCPU-minutes."]}}